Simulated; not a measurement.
{"material": "amorphous B₅₈Si₄₂ oxynitride with 7% N", "family": "silicate glasses and oxynitrides", "design": {"base": "Si", "second": "B", "second_percent": 58, "third": null, "third_percent": 0, "fourth": null, "fourth_percent": 0, "nitrogen": 7}, "nominal_atomic_percent": {"B": 21.87, "N": 4.36, "O": 57.93, "Si": 15.84}, "method": "One cell of this glass, which learned potentials quenched from the melt and DFT then relaxed. One cell's values scatter about the glass's. Springs kept the hot anions from pairing. So fast a quench leaves more disorder than a real glass has, and the composition may really crystallise or unmix. VASP then calculated the cells in r²SCAN+rVV10 at one k-point, without spin. A cell counts as relaxed if no force is over 0.15 eV/Å. A learned potential proposes how the ions follow a strain or a field, and directions in which it slides are pinned. That can leave one cell's modulus a fifth too high. The moduli are Voigt's averages, an upper bound. Neighbours are counted within 1.32 times the cation's usual distance to its three nearest anions, and their means are over the cations. The mean bond length averages each kind of bond's median. The formation energy is from the elements' crystals and molecules, whose runs had their own cutoff and k-meshes, with no correction. The electrons' responses are plain r²SCAN's. The spectrum is of independent electrons on a finer mesh, with the empty bands raised by HSE06's shift. Tauc's line is fitted where α is 30,000 to 200,000 per cm, and no gap is given where it ends well below the cells' lowest transitions. The index is at 633 nm, from ε∞ in a finite field, with that spectrum's dispersion.", "check_against_measurements": {"summary": "Against measurements on dense films and bulk glasses of oxides and oxynitrides, this method's mean error, and its root-mean-square error in a change, were: density 1% low and 5% (45 cases); Young's modulus 18% low and 21% (29 cases); index 1% high and 3% (34 cases); dielectric constant κ 3% low and 37% (76 cases); Tauc gap 13% low and 23% (31 cases, and 1 with no value). Over amorphous materials of all sorts, they were 1% high and 2% for 50 bond lengths, and 1% high and 13% for 53 coordination numbers. No formation energy or thermal conductivity was compared.", "properties": {"density": {"bar": "met", "least_change_taken_as_resolved": "12%"}, "Young's modulus": {"bar": "missed, with an error in a change of 21% (23% among films), against a bar of 11% and 64% for predicting no change", "least_change_taken_as_resolved": "26%"}, "refractive index": {"bar": "missed, with an error in a change of 4.1% among films, against a bar of 3.5% and 19% for predicting no change", "least_change_taken_as_resolved": "7%"}, "dielectric constant κ": {"bar": "missed, with an error in a change of 37% (45% among films), against a bar of 15% and 90% for predicting no change", "least_change_taken_as_resolved": "57%"}, "Tauc gap": {"bar": "missed, with an error in a change of 23%, against a bar of 9% and 39% for predicting no change", "least_change_taken_as_resolved": "26%"}, "mean bond length": {"bar": "missed, with an error in a change of 2.7% among films, against a bar of 2% and 22% for predicting no change", "least_change_taken_as_resolved": "4%"}, "mean coordination number": {"bar": "missed, with an error in a change of 13% (15% among films), against a bar of 10% and 69% for predicting no change", "least_change_taken_as_resolved": "17%"}}}, "atoms_in_the_cell": {"B": 23, "N": 5, "O": 59, "Si": 16}, "density_g_per_cm3": 2.257, "youngs_modulus_gpa": 52.658, "mean_coordination": 3.385, "mean_bond_length_angstrom": 1.502, "formation_energy_ev_per_atom": -2.55, "static_dielectric_constant": 4.075, "refractive_index": 1.545, "tauc_gap_ev": 6.681, "bulk_modulus_gpa": 37.858, "shear_modulus_gpa": 20.761, "electronic_dielectric_constant": 2.357, "hse06_gap_between_levels_at_gamma_ev": 5.963, "failures": [], "structure_from_the_learned_potential": {"cubic_cell_side_angstrom": 10.82, "positions_angstrom": {"B": [[9.837, 0.672, 4.912], [6.336, 5.018, 6.685], [4.108, 7.277, 5.55], [10.323, 8.943, 0.817], [9.874, 9.783, 3.059], [0.538, 5.557, 7.897], [3.997, 3.748, 7.524], [2.073, 9.502, 4.952], [2.268, 5.015, 1.333], [2.885, 0.267, 6.646], [3.365, 5.43, 4.05], [0.502, 6.715, 1.65], [10.724, 8.372, 4.919], [7.439, 5.254, 4.532], [7.646, 0.996, 6.056], [2.465, 2.978, 9.454], [5.565, 4.521, 3.502], [0.019, 3.941, 9.435], [6.394, 9.133, 9.551], [6.203, 3.904, 8.48], [8.039, 10.53, 8.169], [1.202, 1.708, 5.568], [8.459, 8.007, 5.725]], "N": [[5.791, 6.112, 0.459], [6.996, 4.234, 9.422], [5.469, 3.924, 7.301], [5.306, 8.087, 5.59], [5.98, 8.883, 0.14]], "O": [[10.271, 5.922, 1.974], [10.384, 5.0, 8.705], [2.113, 5.029, 4.384], [1.765, 3.834, 1.748], [5.739, 8.512, 8.478], [1.184, 8.533, 5.326], [3.283, 0.299, 7.946], [1.431, 6.39, 8.474], [0.296, 1.77, 1.385], [0.864, 3.002, 5.404], [3.373, 7.012, 6.674], [5.806, 7.871, 2.691], [6.668, 1.401, 5.195], [6.556, 9.925, 4.083], [8.503, 5.38, 3.697], [10.111, 9.15, 10.311], [3.309, 5.057, 0.446], [8.97, 1.231, 5.788], [3.537, 10.22, 10.342], [1.271, 3.483, 8.999], [9.591, 0.953, 10.29], [0.639, 5.258, 6.574], [2.516, 2.253, 10.609], [6.168, 5.607, 4.075], [7.416, 4.79, 5.834], [2.666, 1.351, 2.252], [0.365, 0.7, 5.184], [6.112, 6.236, 7.214], [10.124, 3.468, 10.481], [9.396, 0.01, 3.807], [3.783, 6.693, 4.358], [8.486, 2.32, 1.513], [2.508, 8.657, 8.565], [0.373, 7.967, 1.168], [1.759, 6.206, 1.752], [8.026, 7.318, 1.605], [7.793, 7.791, 4.551], [6.443, 1.091, 2.465], [7.4, 9.998, 9.277], [2.418, 1.428, 6.103], [7.75, 8.288, 6.864], [4.199, 4.522, 3.401], [8.021, 4.85, 1.117], [2.886, 9.912, 5.977], [3.107, 4.13, 6.572], [6.425, 3.492, 3.218], [9.408, 10.481, 8.12], [3.926, 6.431, 9.155], [2.216, 9.97, 3.684], [7.289, 0.365, 7.223], [3.628, 7.758, 0.577], [4.16, 9.975, 1.963], [6.06, 3.234, 0.775], [10.362, 8.657, 3.64], [3.625, 3.188, 8.726], [4.4, 0.661, 4.066], [9.78, 9.838, 1.707], [1.05, 10.745, 9.252], [9.811, 7.96, 5.842]], "Si": [[1.825, 2.294, 1.266], [3.342, 0.095, 2.977], [4.314, 9.238, 0.546], [6.918, 2.539, 1.958], [2.828, 7.142, 8.19], [6.451, 7.564, 1.205], [1.692, 4.344, 5.777], [10.269, 10.538, 9.503], [6.192, 7.848, 7.063], [2.57, 10.177, 9.054], [8.684, 5.9, 2.14], [6.013, 0.601, 3.947], [4.155, 6.354, 10.763], [6.284, 8.352, 4.166], [9.778, 2.138, 0.545], [6.696, 4.64, 0.188]]}}, "structure_relaxed_by_dft": {"cubic_cell_side_angstrom": 10.799, "positions_angstrom": {"B": [[9.823, 0.681, 4.914], [6.323, 5.014, 6.679], [4.086, 7.284, 5.535], [10.316, 8.92, 0.821], [9.843, 9.758, 3.065], [0.509, 5.559, 7.873], [3.984, 3.745, 7.493], [2.073, 9.475, 4.949], [2.284, 4.989, 1.34], [2.899, 0.27, 6.648], [3.336, 5.467, 4.018], [0.529, 6.697, 1.658], [10.704, 8.333, 4.929], [7.434, 5.245, 4.535], [7.635, 1.007, 6.042], [2.443, 2.974, 9.42], [5.542, 4.535, 3.485], [10.793, 3.944, 9.412], [6.382, 9.12, 9.539], [6.179, 3.885, 8.473], [8.031, 10.486, 8.135], [1.21, 1.709, 5.56], [8.44, 7.985, 5.738]], "N": [[5.797, 6.105, 0.443], [7.013, 4.207, 9.387], [5.451, 3.924, 7.291], [5.286, 8.085, 5.581], [5.981, 8.876, 0.151]], "O": [[10.27, 5.9, 1.958], [10.33, 5.002, 8.685], [2.09, 5.06, 4.364], [1.77, 3.811, 1.753], [5.704, 8.505, 8.476], [1.19, 8.499, 5.328], [3.314, 0.289, 7.946], [1.405, 6.394, 8.446], [0.283, 1.756, 1.384], [0.876, 2.999, 5.359], [3.361, 7.0, 6.659], [5.811, 7.847, 2.687], [6.664, 1.419, 5.174], [6.553, 9.91, 4.084], [8.489, 5.364, 3.685], [10.107, 9.119, 10.289], [3.319, 5.033, 0.445], [8.96, 1.257, 5.784], [3.525, 10.206, 10.352], [1.252, 3.498, 8.974], [9.568, 0.936, 10.259], [0.612, 5.247, 6.551], [2.485, 2.238, 10.574], [6.154, 5.599, 4.091], [7.411, 4.787, 5.836], [2.662, 1.33, 2.237], [0.375, 0.695, 5.182], [6.109, 6.236, 7.203], [10.091, 3.452, 10.459], [9.377, 0.01, 3.814], [3.753, 6.73, 4.327], [8.456, 2.303, 1.508], [2.518, 8.642, 8.561], [0.395, 7.953, 1.186], [1.788, 6.187, 1.769], [8.033, 7.298, 1.596], [7.777, 7.763, 4.56], [6.407, 1.091, 2.457], [7.403, 9.961, 9.251], [2.413, 1.434, 6.129], [7.723, 8.289, 6.868], [4.175, 4.559, 3.366], [8.014, 4.83, 1.107], [2.889, 9.899, 5.967], [3.093, 4.14, 6.542], [6.396, 3.499, 3.194], [9.404, 10.436, 8.084], [3.908, 6.394, 9.127], [2.21, 9.94, 3.679], [7.273, 0.34, 7.189], [3.634, 7.736, 0.569], [4.166, 9.933, 1.985], [6.039, 3.23, 0.751], [10.33, 8.634, 3.654], [3.602, 3.179, 8.695], [4.384, 0.66, 4.073], [9.755, 9.812, 1.709], [1.057, 10.729, 9.23], [9.794, 7.923, 5.859]], "Si": [[1.814, 2.274, 1.26], [3.337, 0.085, 2.976], [4.317, 9.217, 0.557], [6.885, 2.536, 1.941], [2.814, 7.126, 8.172], [6.458, 7.55, 1.202], [1.679, 4.353, 5.747], [10.257, 10.504, 9.471], [6.162, 7.847, 7.06], [2.578, 10.161, 9.05], [8.684, 5.876, 2.129], [5.999, 0.603, 3.945], [4.16, 6.329, 10.731], [6.274, 8.335, 4.165], [9.745, 2.12, 0.538], [6.695, 4.629, 0.162]]}}, "run_times": ["melt and quench on the learned potential PET-MAD-S 1.6 (with VASP's single points, to correct its pressure), 6 runs (98 to 103 atoms): 5,939 to 7,360 s each on 4 vCPUs (AMD EPYC).", "r²SCAN+rVV10 relaxation in VASP, 6 runs (98 to 103 atoms): 276 to 641 s each on 16 vCPUs (AMD EPYC, Intel Xeon).", "r²SCAN response to a field in VASP, 4 runs (98 to 103 atoms): 962 to 1,649 s each on 16 vCPUs (AMD EPYC, Intel Xeon).", "r²SCAN+rVV10 force constants in VASP, 4 runs (98 to 103 atoms): 497 to 801 s each on 16 vCPUs (AMD EPYC).", "r²SCAN+rVV10 elastic constants in VASP, 5 runs (98 to 103 atoms): 677 to 1,510 s each on 16 vCPUs (AMD EPYC).", "HSE06 levels in VASP, 4 runs (98 to 103 atoms): 98 to 146 s each on 16 vCPUs (AMD EPYC, Intel Xeon).", "r²SCAN optical spectrum in VASP, 4 runs (98 to 103 atoms): 524 to 787 s each on 16 vCPUs (AMD EPYC, Intel Xeon).", "r²SCAN response to a field in VASP (again, by damped steps, as the Born charges had missed their sum rule), 2 runs (98 to 101 atoms): 1,489 to 1,840 s each on 16 vCPUs (AMD EPYC).", "r²SCAN+rVV10 elastic constants in VASP, with no result: 973 s on 16 vCPUs (AMD EPYC)."]}